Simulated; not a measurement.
{"formula": "LaBiO3", "space_group": "R-3", "property": "effective masses", "method": {"name": "r²SCAN without spin–orbit coupling or phonons, as the bare bands' conductivity masses, averaged over each edge's carriers at 300 K", "program": "The DFT code and BoltzTraP2 26.3.1", "known_error": "Without spin–orbit coupling, masses in compounds of Tl, Pb, Bi, Po or At can be far off, and in our tests on two lead chalcogenides were about four times the measured ones or more."}, "notes": ["A carrier's mass is the harmonic mean over directions.", "The distance to the next band is the least at one k-point, among the states within 0.1 eV of the edge.", "Spin–orbit coupling on its heavy atoms can change the masses markedly.", "Coordinates of k are in the reciprocal axes of the conventional cell.", "The remaining notes are on the crystal's structure and ground state.", "With spin–orbit coupling a gap in r²SCAN is usually too narrow, so it needn't be nearer the real one than the gap without."], "caution": "The crystal's structure or ground state is in some doubt; see the notes after the results.", "values": {"electron_mass_mₑ": 0.73, "electron_masses_by_direction_mₑ": {"in the ab plane": 1.2, "along c": 0.42}, "electron_density_of_states_mass_mₑ": 0.82, "effective_density_of_conduction_states_at_300_K_per_cm3": 1.9e+19, "conduction_bottom_at": "zone-boundary point k = (0, 0, 1.5)", "distance_to_the_next_conduction_band_eV": 1.25, "hole_mass_mₑ": 2.7, "hole_masses_by_direction_mₑ": {"in the ab plane": 1.8, "along c": 43}, "hole_density_of_states_mass_mₑ": 4.1, "effective_density_of_valence_states_at_300_K_per_cm3": 2.1e+20, "valence_top_at": "zone-boundary point k = (0, 0, 1.5)", "distance_to_the_next_valence_band_eV": 0.17}, "structure": {"cell": {"a": 6.328, "c": 14.963}, "sites": [["La", "6c", 0, 0, 0.1304], ["Bi", "6c", 0, 0, 0.3525], ["O", "18f", 0.0354, 0.2782, 0.7429]], "relaxed_in": "r²SCAN", "starting_structure": "a calculated one from the Alexandria database"}, "ground_state": {"method": "r²SCAN", "program": "dft", "energy_above_hull_meV_per_atom": 84, "magnetic_order": "none"}, "notes_on_the_results": {"notes": ["The remaining notes are on the crystal's structure and ground state.", "Another structure of this formula, one built by analogy with a form of LaAsO₃, in space group P2_1/m, lies 5 meV per atom below the crystal.", "Without spin–orbit coupling, a wide gap in r²SCAN of an oxide of Bi is typically within about 10% of the measured edge of absorption."]}, "run_times": {"this_property": ["r²SCAN single point with band energies, 3 runs (10 atoms, 4×4×4 k-mesh): from 5 s (bands at 1 k-point) to 11 s (bands at 60 k-points) on 4 vCPUs (AMD EPYC), summing to 23 s.", "r²SCAN single point with band energies, 4 runs (10 atoms, 4×4×4 k-mesh): from 6 s (bands at 176 k-points) to 12 s (bands at 320 k-points) on 16 vCPUs (AMD EPYC), summing to 38 s.", "BoltzTraP2, band interpolation and Boltzmann transport (10 atoms, 3 bands, 528 irreducible k-points): 23 s on 4 vCPUs (Intel Xeon).", "Together these used 13 vCPU-minutes."]}}